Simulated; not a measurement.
{"formula": "BaSi3", "space_group": "P6_3/mmc", "property": "optical response and colour of a metal", "method": {"name": "r²SCAN", "program": "dft", "known_error": "In our tests on 21 metals, its reflectance near 633 nm missed the measured one by 4 percentage points in the median, but by 19 to 28 in copper, TiN and AuAl₂, and in an earlier test by 38 in VN."}, "notes": ["The spectrum is that of independent particles, without local fields or spin–orbit coupling. The free electrons' damping isn't calculated, but taken as 0.1 eV. The transitions between bands are smeared by 0.1 eV, and their lifetimes, which would smooth peaks and dips, are left out.", "The lowest plasmon is taken as the first energy at which ε₁ rises through zero with an ε₂ under 2, or under 5 if that zero is sharp. The strongest peak of energy loss can lie far higher. Over 8 eV ε₁ often grazes zero, so the plasmon can be many eV wide, and another zero could have counted. Its energy hasn't been tested against measurement."], "caution": "Some of these results are doubtful; see the notes after them.", "structure": {"cell": {"a": 6.881, "c": 4.573}, "sites": [["Ba", "2c", "1/3", "2/3", 0.25], ["Si", "6h", 0.8806, 0.7612, 0.25]], "relaxed_in": "r²SCAN", "starting_structure": "a calculated one from the Alexandria database"}, "values": {"unscreened_plasma_energy_of_free_electrons_eV": 6.02, "least_unscreened_plasma_energy_over_polarisations_eV": 2.77, "polarisation_of_plasmon_and_onset": "along c", "lowest_plasmon_eV": 12.31, "interband_onset_eV": null, "reflectance_percent": {"450 nm": 46, "550 nm": 52, "633 nm": 49, "650 nm": 50}, "permittivity_at_633_nm": {"ε1": 6.9, "ε2": 8.6}, "dip_in_reflectance": {"wavelength_nm": 460, "reflectance_percent": 46}, "interband_ε2": {"0.5 eV": 13, "0.75 eV": 8.6, "1 eV": 7.7, "1.25 eV": 7.3, "1.5 eV": 6.2, "2 eV": 8.8, "3 eV": 15, "5 eV": 11}, "colour_CIELAB": {"L*": 77, "a*": -4, "b*": 3, "C*": 5}, "sunlight_absorbed_by_an_opaque_piece_percent": 48, "daylight_through_a_10_nm_film_percent": 25, "width_of_hyperbolic_range_eV": 0.89, "absorption_of_a_small_sphere_in_water_um2_per_um3": {"400 to 700 nm": 9.6, "700 to 1350 nm": 3.3}, "mean_interband_ε2_from_800_to_2500_nm": 8.1}, "ground_state": {"method": "r²SCAN", "program": "dft", "energy_above_hull_meV_per_atom": 116, "magnetic_order": "none"}, "notes_on_the_results": {"notes": ["A reflectance is a flat surface's at normal incidence, and the colour is that of its mirror reflection in daylight. They and ε are means over polarisations. The film is free-standing, and the sunlight is AM1.5G. The sphere is far smaller than the wavelength, and a value for a range is a mean over photon energy. The dip is the lowest clear local minimum from 390 to 750 nm, and its place is only rough.", "The crystal is so anisotropic that the film is calculated from the whole tensor of ε, and not from its mean. The film's value is the daylight that passes through flat grains which are much wider than the wavelength, averaged over all their orientations, for unpolarised light that falls face on. A single crystal 10 nm thick would pass 22 to 29%, depending on its orientation. A film whose grains are far smaller than its thickness would pass 26%, by Bruggeman's effective medium. We haven't tested either model of the grains against a measured film, and grains of a size between them can give a value outside both.", "The free electrons' plasma energy is 6.02 eV (2.8 across c and 9.7 along c). The plasmon is given for light polarised along c, where the crystal conducts best. With the transitions between bands, the lowest plasmon lies at 12.31 eV, where that polarisation's ε₁ rises through zero and ε₂, with the free electrons' part, is 0.19.", "Up to 8 eV, the mean ε₂ of the transitions between bands has a local peak of 18 at 3.3 eV. For light polarised along c, the ε₂ of the transitions between bands is already over 1 at 0.3 eV, the lowest energy that is looked at, so no onset is given. A clear window, in which it stays under 1 just above the plasmon, is looked for only where the plasmon lies under 5 eV.", "At 633 nm, by axis, ε is 16 + 6.8i across c and −12 + 12i along c. Depending on the polarisation, it reflects 39% across c and 71% along c, a contrast of 32 points.", "Between 0.5 and 5 eV, a small sphere of it in water absorbs with its most prominent peak at 0.85 eV, where its cross-section for each volume is 5.4 μm² per μm³ and ε is 1.4 + 8.6i for the polarisation that absorbs most. By 5 eV that cross-section has risen further, to 61. The sphere's plasmon needs ε₁ near −3.5 and a small ε₂.", "From 1.07 eV to 1.96 eV the crystal is hyperbolic: ε₁ is negative for one polarisation and positive for another, and in both larger in size than ε₂. The loss matters least at 1.60 eV, where ε is 12 + 4.7i across c and −28 + 11i along c. Its lower end is set by the positive ε₁, and just beyond it ε is 5.8 + 5.9i across c. Its upper end is set by the negative ε₁, and just beyond it ε is −12 + 12i along c.", "Its free electrons move almost only along one direction. Such a metal often opens a gap by a Peierls distortion, which needs a larger cell or less symmetry than the relaxation allows."]}, "run_times": {"this_property": ["r²SCAN single point with independent-particle optics (8 atoms, 490 k-points, 87 bands, k·p interpolation between the k-points): 56 s on 4 vCPUs (Intel Xeon)."]}}